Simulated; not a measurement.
{"formula": "Sb2Se", "space_group": "Cmm2", "property": "Mössbauer parameters", "of": {"nucleus": "121Sb"}, "method": {"name": "r²SCAN+rVV10", "program": "dft", "known_error": "In our tests its isomer shifts missed 16 measured ones by 0.5 mm/s on average, and its quadrupole couplings missed 83 measured ones of various elements, three of them Sb's, by 10% in the median."}, "notes": ["The parameters are for atoms at rest. Velocities are for the γ ray of 37.13 keV. The coupling is eQVzz, for the ground level's tabulated quadrupole moment Q of −543 mb (Stone, IAEA, INDC(NDS)-0833, 2021). A site's number counts its element's sites in the structure's order.", "The isomer shift is against InSb, from the density at the nucleus by a straight line that is fitted to the measured shifts of 16 sites. In our tests that line put InSb itself at +0.47 mm/s, and not at zero. How well it ranks similar crystals hasn't been tested.", "Spin–orbit coupling is left out, which can move the gradients at and beside Sb. In our tests it moved some heavy elements' by next to nothing, and Bi's in Bi₂Se₃ by over half."], "caution": "Some of these results are doubtful; see the notes after them.", "structure": {"cell": {"a": 4.166, "b": 13.594, "c": 5.977}, "sites": [["Sb", "2a", 0, 0, 0], ["Sb", "2a", 0, 0, 0.4943], ["Sb", "4e", 0, 0.3357, 0.536], ["Se", "4e", 0, 0.354, 0.9873]], "relaxed_in": "r²SCAN+rVV10", "starting_structure": "a calculated one from the Alexandria database"}, "values": {"sites": {"Sb1": {"isomer_shift_mm_per_s": -5.5, "quadrupole_coupling_mm_per_s": 11.62, "Vzz_1e21_V_per_m2": -26.5, "asymmetry": 0.02, "Vzz_axis": "along c (towards a neighbouring Sb)"}, "Sb2": {"isomer_shift_mm_per_s": -2.17, "quadrupole_coupling_mm_per_s": -2.01, "Vzz_1e21_V_per_m2": 4.57, "asymmetry": 0.63, "Vzz_axis": "along b"}, "Sb3": {"isomer_shift_mm_per_s": -3.43, "quadrupole_coupling_mm_per_s": -8.85, "Vzz_1e21_V_per_m2": 20.2, "asymmetry": 0.31, "Vzz_axis": "towards a neighbouring Se"}}, "mean_isomer_shift_mm_per_s": -3.63}, "ground_state": {"method": "r²SCAN+rVV10", "program": "dft", "energy_above_hull_meV_per_atom": 88, "magnetic_order": "none"}, "notes_on_the_results": {"notes": ["At Sb2, a coarser mesh of k-points changes the quadrupole coupling by 0.12 mm/s.", "By Löwdin's projections, Sb1's valence shell holds 1.86 s and 2.69 p electrons, of which the p orbital along the axis of Vzz holds 1.04 electrons, and the two across it 0.83 each on average; Sb2's valence shell holds 1.74 s and 3.21 p electrons, of which the p orbital along the axis of Vzz holds 1.05 electrons, and the two across it 1.08 each on average; Sb3's valence shell holds 1.81 s and 3.01 p electrons, of which the p orbital along the axis of Vzz holds 0.86 electrons, and the two across it 1.07 each on average. These counts move charge from anions to cations, so they compare only between sites with like neighbours, and to about 0.03 electron. In our tests such counts followed large changes of a gradient, but not always those of about 10%. In a few test crystals an s electron was worth about −19 mm/s of shift, and a p electron +1.", "The remaining notes are on the crystal's structure and ground state.", "Another structure of this formula, one built by analogy with a form of Sb₂Te, in space group P-3m1, whose strongest bonds, judged by their lengths, form layers, lies 66 meV per atom below the crystal."]}, "run_times": {"this_property": ["r²SCAN+rVV10 single point with electric field gradients, 2 runs (6 atoms): 15 s (1,050 k-points) and 30 s (2,240 k-points) on 16 vCPUs.", "r²SCAN+rVV10 single point (6 atoms, 540 k-points): 40 s on 4 vCPUs (AMD EPYC).", "Together these used 15 vCPU-minutes."]}}